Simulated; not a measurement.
{"formula": "ScCoSn4", "space_group": "I4/mcm", "property": "relaxed structure and formation energy", "method": {"name": "r²SCAN", "program": "dft", "known_error": "On magnetic metals in our tests, it missed measured formation enthalpies by 0.08 eV per atom and volumes by 2% on average. Its competing phases and elements may have used any of our builds. Put on one zero, their energies agreed within 0.13 meV per atom in nine of ten, but about one magnetic run in fifty ended in another state."}, "notes": ["A learned potential took the relaxation's first steps, and DFT finished it. No distortion of lower symmetry was looked for, except any that an order of spins or orbitals brings, so the crystal may be unstable against one.", "The values with spin–orbit coupling rest on a further run, with no atom moved and the spins started along c. All the others leave it out.", "The hull is built from a list of measured and predicted phases of these elements, in the same method. Most of those were relaxed by a learned potential and then loosely by DFT, which in a few left the potential's cell as it was.", "In our tests the cohesive energies of 22 transition metals missed by 0.4 eV per atom on average, and a compound carries its elements' errors in proportion.", "The states at the Fermi level are averaged over about 0.1 eV.", "The formation energy is relative to hcp Sc (ferromagnetic in r²SCAN, unlike the real metal; the moments lower that metal by about 40 meV per Sc atom), ferromagnetic fcc Co (lower in r²SCAN than its usual form) and grey Sn.", "Our list of phases has no other structure of this formula, so none was compared.", "r²SCAN puts the magnetic metals Cr, Fe and Co too low in energy beside many of their compounds, so one that has been made can seem unstable, most of all where that element is among its competing phases. In our tests, the formation energies of CoSb, Co₂P, Zr₂Co, HfCo₂, FeGe, FeSi and Cr₃Si lay about 0.1 to 0.2 eV per atom above measured ones, but those of Pt's alloys with Cr or Fe (CrPt₃, FePt, FePt₃ and Fe₃Pt) lay about as far below. r²SCAN puts grey tin, the reference for Sn, about 0.1 eV per atom too far below white tin, the metal (against the real difference in Mehl et al., arXiv:2010.07168). So a metal's formation energy can be about 0.1 eV too high for each Sn atom, as our fit to measured intermetallics also finds, with a wide scatter. That changes its energy above the hull only where elemental Sn is a competing phase."], "caution": "Some of these results are doubtful; see the notes after them.", "structure": {"cell": {"a": 6.412, "c": 12.698}, "sites": [["Sc", "4c", 0, 0, 0], ["Co", "4a", 0, 0, 0.25], ["Sn", "16l", 0.1663, 0.6663, 0.147]], "relaxed_in": "r²SCAN", "before_relaxation": {"source": "a calculated one from the Alexandria database", "space_group": "I4/mcm", "cell": {"a": 6.45, "c": 12.7}, "sites": [["Sc", "4c", 0, 0, 0], ["Co", "4a", 0, 0, 0.25], ["Sn", "16l", 0.1663, 0.6663, 0.1462]]}}, "values": {"formation_energy_eV_per_atom": -0.125, "energy_above_hull_meV_per_atom": 115, "cohesive_energy_eV_per_atom": 3.76, "band_gap_eV": 0.0, "states_at_fermi_level_per_eV_per_atom": 0.41, "unenhanced_sommerfeld_coefficient_mJ_per_K2_per_mol_of_atoms": 0.97, "density_g_per_cm3": 7.36, "volume_Å3_per_atom": 21.76, "magnetic_order": "antiferromagnetic", "kind_of_order_is_decided_in_this_method": false, "net_moment_μB_per_formula_unit": 0.0, "formation_energy_with_spin_orbit_eV_per_atom": -0.123, "band_gap_with_spin_orbit_eV": 0.0, "states_at_fermi_level_with_spin_orbit_per_eV_per_atom": 0.42, "dimensions_of_bonding": 3, "is_polar": false, "nearest_neighbours_Å": {"Co–Sn": 2.73, "Sc–Sn": 3.03}, "neighbours": {"Sc": "8 Sn at 3.03 Å and 2 Co at 3.17 Å", "Co": "8 Sn at 2.73 Å and 2 Sc at 3.17 Å", "Sn": "2 Co at 2.73 Å (113° apart), 8 Sn (1 at 3.02, 1 at 3.03 and 6 at 3.38 Å) and 2 Sc at 3.03 Å"}, "lowest_mixture_of_other_formulas": [{"formula": "Sn", "share_of_atoms": 0.417}, {"formula": "ScCo2Sn", "space_group": "Fm-3m", "share_of_atoms": 0.333, "formation_energy_eV_per_atom": -0.364, "structure_is_from": "the Materials Project"}, {"formula": "ScSn2", "space_group": "I4_1/amd", "share_of_atoms": 0.25, "formation_energy_eV_per_atom": -0.473, "structure_is_from": "the Materials Project"}], "energy_above_that_mixture_meV_per_atom": 115}, "notes_on_the_results": {"notes": ["The magnetic order is undecided, since the lowest states are too close to rank with confidence. Only some starts reach its moments, and DFT often gives such a metal moments that the real one lacks, so this one's may not be real."]}, "run_times": {"relaxation_and_ground_state": ["The learned potential PET-OMat, first guess at the structure, which DFT may not use (12 atoms): 8 s on 4 vCPUs (Intel Xeon).", "r²SCAN single point, 9 runs (12 atoms): from 9 s (128 k-points, light settings) to 30 s (147 k-points, spin-polarised, light settings) on 4 vCPUs, summing to 3.0 min.", "r²SCAN single point, 6 runs (spin-polarised): from 17 s (12 atoms, 392 k-points) to 40 s (24 atoms, 64 k-points, light settings) on 16 vCPUs (AMD EPYC), summing to 2.8 min.", "r²SCAN relaxation, 5 runs (12 atoms, 147 k-points, spin-polarised, 5 steps): 9 to 27 s each on 16 vCPUs, summing to 89 s.", "r²SCAN single point with band energies (12 atoms, 392 k-points, bands at 90 k-points, spin-polarised): 44 s on 16 vCPUs (Intel Xeon).", "r²SCAN single point with density of states, 2 runs (12 atoms, 75 k-points, 600-point k-mesh for the density of states, spin-polarised): 16 to 18 s each on 16 vCPUs (AMD EPYC).", "r²SCAN+SOC single point with density of states (12 atoms, 75 k-points, 600-point k-mesh for the density of states): 43 s on 16 vCPUs (AMD EPYC).", "Together these used 1.9 vCPU-hours."]}}